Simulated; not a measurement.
{"formula": "MgV2O6", "space_group": "C2/c", "property": "dielectric response", "method": {"name": "r²SCAN perturbation theory, at 0 K", "program": "dft", "known_error": "In our tests against measurements, in r²SCAN, electronic permittivities under 5, in transition metals' compounds, were typically 10% off (4 crystals), and static ones under 20 were 4% off (85, mostly measured at room temperature)."}, "notes": ["The indices and the reflectance, at normal incidence, hold well below the gap and above the vibrations, and the polarisability is by Clausius and Mossotti's relation. A single permittivity is a mean over directions, and the single index and the reflectance follow from the mean electronic permittivity. The principal indices are listed lowest first, and the birefringence is their spread.", "Tensors have x along a and y in the plane of a and b, and a Born tensor is that of the atom at its site's listed position, with a row for each direction of the field. An element's sites are numbered in the structure's order.", "The listed frequencies are harmonic, at Γ and transverse, with each degenerate set given once. Stability away from Γ wasn't calculated.", "The remaining notes are on the crystal's structure and ground state.", "In our tests on thirteen oxides of pentavalent V, the gap in r²SCAN was from 13% narrower than the measured one to 30% wider, and more often wider."], "caution": "Some of these results are doubtful; see the notes after them.", "values": {"static_permittivity": 8.28, "electronic_permittivity": 3.67, "ionic_permittivity": 4.62, "refractive_index": 1.91, "principal_refractive_indices": [1.795, 1.88, 2.06], "birefringence": 0.265, "reflectance_below_the_gap": 0.099, "electronic_polarisability_Å3_per_formula_unit": 13.6, "static_permittivity_tensor": [[6.86, 0, -1.12], [0, 7.1, 0], [-1.12, 0, 10.9]], "electronic_permittivity_tensor": [[3.35, 0, -0.33], [0, 3.53, 0], [-0.33, 0, 4.12]], "born_charges_e": [{"site": "Mg", "mean": 2.65, "tensor": [[3.0, 0, 0.46], [0, 2.74, 0], [0.32, 0, 2.21]]}, {"site": "V", "mean": 4.24, "tensor": [[3.45, 0.43, -0.92], [-0.09, 3.81, -0.31], [-0.81, 0.24, 5.46]]}, {"site": "O1", "mean": -1.63, "tensor": [[-2.52, -0.37, -0.67], [-0.16, -1.02, 0.28], [-0.58, -0.07, -1.36]]}, {"site": "O2", "mean": -2.35, "tensor": [[-1.33, -0.82, 1.33], [-0.58, -1.39, 1.41], [1.25, 2.19, -4.34]]}, {"site": "O3", "mean": -1.58, "tensor": [[-1.11, -0.89, 0.03], [-0.75, -2.77, 0.02], [-0.02, -0.22, -0.86]]}], "infrared_active_frequencies_cm-1": [88, 128, 181, 196, 206, 224, 229, 244, 299, 322, 325, 343, 350, 365, 385, 420, 503, 598, 665, 811, 863, 923, 971, 994], "permittivity_that_each_adds": [0.21, 0.26, 0.1, 0.01, 0.08, 0.03, 0.19, 0.01, 0.06, 0.54, 0.34, 0.05, 0.0, 0.42, 0.05, 0.15, 0.03, 0.0, 1.49, 0.12, 0.25, 0.14, 0.08, 0.01], "other_optical_frequencies_cm-1": [74, 92, 123, 136, 170, 187, 193, 223, 247, 273, 288, 295, 302, 318, 347, 372, 379, 389, 390, 547, 600, 672, 849, 910, 935, 969, 984], "highest_polar_longitudinal_frequency_cm-1": 1052}, "measured": ["Measured on MgV2O6 (monoclinic brannerite-type, C2/m): highest zone-centre phonon 922 cm⁻¹ (powder, 300 K, Raman)."], "structure": {"cell": {"a": 10.004, "b": 8.972, "c": 5.789, "beta": 110.86}, "sites": [["Mg", "4e", 0, 0.0859, 0.25], ["V", "8f", 0.2037, 0.4102, 0.2461], ["O", "8f", 0.117, 0.0781, 0.6381], ["O", "8f", 0.1387, 0.4915, 0.9492], ["O", "8f", 0.1484, 0.2371, 0.2272]], "relaxed_in": "r²SCAN", "starting_structure": "a guess, made by putting other elements into another crystal's structure, and relaxing or resizing it with learned potentials"}, "ground_state": {"method": "r²SCAN", "program": "dft", "energy_above_hull_meV_per_atom": 0, "magnetic_order": "none"}, "notes_on_the_results": {"notes": ["The k-mesh may be coarse for the vibrations. It wasn't refined further, since a small error in their forces would change the static permittivity by under 4%.", "Of the 4.62 that the ions add to the mean permittivity, 1.49 comes from the vibration at 665 cm⁻¹ (kinetic energy 80% O and 20% V), 0.54 from that at 322 cm⁻¹ (51% O and 42% Mg) and 0.42 from that at 365 cm⁻¹ (52% Mg and 42% O). The lowest vibration that adds 0.1 or more is at 88 cm⁻¹ (92% O), and adds 0.21. The polar vibrations' mean frequency, weighted by what each adds and taken over inverse squares, is 255 cm⁻¹.", "The lowest optical vibration's kinetic energy is 55% O and 45% V, and the highest one's 77% O and 23% V.", "The structure's symmetry forbids piezoelectricity."]}, "run_times": {"this_property": ["r²SCAN DFPT Γ-point phonons, permittivity and Born charges with their ground state (18 atoms, 36 k-points, further k-points of its own for the field's response): 25 s on 16 vCPUs (AMD EPYC)."]}}